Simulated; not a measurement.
{"formula": "K3Ta2AsS11", "space_group": "Cc", "property": "relaxed structure and ground state", "method": {"name": "optB88-vdW", "program": "VASP 6.6.1", "in_general": "The crystal is relaxed with density functional theory in VASP, a plane-wave PAW code, using optB88-vdW, a nonlocal van der Waals functional, with spin. DFT starts from a learned potential's guess (PET-MAD or PET-OMat) where that lies near the starting structure, and from the starting structure too where the guess goes far. A few collinear magnetic orders are tried wherever a moment survives, and the relaxation keeps the starting symmetry unless such an order lowers it. All this is at 0 K, for perfectly ordered crystals, without zero-point energy, spin–orbit coupling or a Hubbard U. VASP gives the energies, forces and stresses, and our own optimiser moves the atoms and the cell, with the stress corrected for the finite cutoff."}, "values": {"volume_Å3_per_atom": 24.66, "density_g_per_cm3": 3.59, "formation_energy_eV_per_atom": -0.942, "band_gap_eV": 1.78, "least_direct_gap_eV": 1.84, "magnetic_order": "none"}, "structure": {"cell": {"a": 14.397, "b": 12.441, "c": 9.519, "beta": 100.34}, "sites": [["K", "4a", 0, 0.0675, 0], ["K", "4a", 0.1249, 0.4151, 0.7569], ["K", "4a", 0.2434, 0.0741, 0.6631], ["Ta", "4a", 0.1999, 0.23, 0.2783], ["Ta", "4a", 0.3879, 0.2907, 0.0932], ["As", "4a", 0.4627, 0.1474, 0.8248], ["S", "4a", 0.0382, 0.1692, 0.6825], ["S", "4a", 0.095, 0.3077, 0.0688], ["S", "4a", 0.119, 0.3514, 0.4279], ["S", "4a", 0.1294, 0.0786, 0.332], ["S", "4a", 0.2029, 0.2046, 0.0194], ["S", "4a", 0.3025, 0.4617, 0.0359], ["S", "4a", 0.3092, 0.4087, 0.2465], ["S", "4a", 0.3345, 0.2478, 0.4816], ["S", "4a", 0.3677, 0.1608, 0.3063], ["S", "4a", 0.3972, 0.3129, 0.8351], ["S", "4a", 0.4015, 0.0939, 0.0232]], "relaxed_in": "optB88-vdW", "starting_structure": "a measured one from the Crystallography Open Database", "before_relaxation": {"space_group": "Cc", "cell": {"a": 14.257, "b": 12.415, "c": 9.451, "beta": 100.12}, "sites": [["K", "4a", 0, 0.0671, 0], ["K", "4a", 0.1236, 0.4172, 0.7559], ["K", "4a", 0.2477, 0.0752, 0.6657], ["Ta", "4a", 0.2015, 0.2287, 0.2781], ["Ta", "4a", 0.3895, 0.2894, 0.094], ["As", "4a", 0.4659, 0.1484, 0.8279], ["S", "4a", 0.0386, 0.1686, 0.6828], ["S", "4a", 0.0967, 0.3052, 0.0686], ["S", "4a", 0.1202, 0.3489, 0.4289], ["S", "4a", 0.1321, 0.0787, 0.3321], ["S", "4a", 0.2045, 0.2043, 0.0201], ["S", "4a", 0.3028, 0.4581, 0.035], ["S", "4a", 0.3089, 0.4073, 0.2439], ["S", "4a", 0.336, 0.2475, 0.4804], ["S", "4a", 0.3691, 0.1612, 0.3073], ["S", "4a", 0.3999, 0.3108, 0.8359], ["S", "4a", 0.4057, 0.0947, 0.0237]]}}, "measured": ["Measured at 100 K: a = 14.257 Å, b = 12.415 Å, c = 9.451 Å and β = 100.12° (Bera et al., Journal of the American Chemical Society, 2008; COD 4101693). The relaxed volume is 1.9% larger. In the measured cell, the relaxed fractional coordinates put every atom within 0.05 Å of its measured place."], "notes_on_the_results": {"notes": ["Relaxed K₃Ta₂AsS₁₁: space group Cc, 34 atoms in the primitive cell, 24.66 Å³ per atom, 3.59 g/cm³", "Neighbours: K1 has 10 S at 3.21 to 3.72 Å [2 more S at 4.03 to 4.15 Å]. K2 has 11 S at 3.22 to 3.93 Å and 1 As at 3.84 Å [1 more S at 4.06 Å]. K3 has 10 S at 3.14 to 3.90 Å and 1 As at 3.38 Å [2 more S at 4.25 to 4.32 Å]. Ta1 has 7 S at 2.24 to 2.77 Å [distorted TaS₇ pentagonal bipyramid]. Ta2 has 7 S at 2.24 to 2.84 Å [distorted TaS₇ pentagonal bipyramid]. As has 3 S (1 at 2.27, 1 at 2.29 and 1 at 2.32 Å) and 2 K at 3.38 and 3.84 Å. S1 and S4 have 1 Ta at 2.24 Å and 4 K at 3.14 to 3.41 Å. S2 has 1 S at 2.13 Å, 1 Ta at 2.47 Å (S–S–Ta 65°) and 3 K (1 at 3.30, 1 at 3.35 and 1 at 3.87 Å). S3 has 1 As at 2.29 Å, 1 Ta at 2.50 Å (As–S–Ta 106°) and 2 K at 3.22 and 3.34 Å. S5 has 1 S at 2.13 Å, 2 Ta at 2.49 and 2.84 Å and 4 K at 3.36 to 3.90 Å. S6 and S8 have 1 S at 2.10 to 2.11 Å, 1 Ta at 2.47 to 2.49 Å (S–S–Ta 65 to 66°) and 2 K at 3.19 to 3.39 Å. S7 has 1 S at 2.10 Å, 2 Ta at 2.48 and 2.77 Å and 2 K at 3.33 and 3.46 Å. S9 has 1 S at 2.11 Å, 2 Ta at 2.53 and 2.65 Å and 2 K at 3.57 and 3.93 Å. S10 has 1 As at 2.27 Å, 1 Ta at 2.50 Å (As–S–Ta 92°) and 2 K at 3.72 and 3.89 Å. S11 has 1 As at 2.32 Å, 1 Ta at 2.55 Å (As–S–Ta 90°) and 3 K (1 at 3.52, 1 at 3.57 and 1 at 3.77 Å). The shortest Ta–Ta distance is 3.57 Å, K–Ta 3.97 Å and K–K 3.98 Å.", "Formation energy: −0.942 eV per atom, from bcc K (space group Im-3m), bcc Ta (space group Im-3m), grey As (space group R-3m) and orthorhombic S₈ (space group Fddd).", "Magnetism: no moments survive from a start with parallel spins.", "Band gap (optB88-vdW): 1.78 eV, indirect, from a point near k = (0, 0.67, 0) to a point near k = (0.86, 0, −0.58). The least direct gap is 1.84 eV, at a point near k = (0.73, 0.13, −0.57). Here k is in the reciprocal axes of the conventional cell."]}, "run_times": {"this_calculation": ["The learned potential PET-MAD, first guess at the structure, which DFT may not use (34 atoms): 16 s on 4 vCPUs (AMD EPYC).", "VASP, optB88-vdW single point, 2 runs (34 atoms): 5.6 min (32 k-points) and 19 min (9 k-points, spin-polarised, light settings) on 32 vCPUs (AMD EPYC).", "The learned potential PET-OMat, finite-difference Hessian to precondition DFT's relaxation (34 atoms): 23 s on 4 vCPUs (AMD EPYC).", "VASP, optB88-vdW relaxation (34 atoms, 9 k-points, 5 steps): 10 min on 32 vCPUs (AMD EPYC).", "VASP, optB88-vdW single point with band energies (34 atoms, 12 k-points, bands at 167 k-points): 21 min on 32 vCPUs (AMD EPYC).", "Together these used 30 vCPU-hours."]}}